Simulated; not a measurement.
{"series": "elimination from an adsorbed fragment, as the site changes (reaction: SnH₂* → Sn* + H₂(g); crystal: Ge; face: (001)-2×1; cover of the other sites: H)", "what_changes": "the site", "about": "These values are gathered from the members' own records, and the series may have further members that aren't given here. A pair of members is compared in the methods that have both. The methods disagree on it if two put it in opposite orders, each by more than any stated margin, and it's otherwise too close to tell if one is within that margin. Signs are counted likewise. A percentage is null where the mean size is within the margin. Agreement between methods doesn't show that they're right.", "quantities": [{"quantity": "the reaction energy, in eV", "methods_and_checks": ["Plane-wave PAW DFT on slabs in the DFT code, with no zero-point terms. A learned potential proposed the structures, r²SCAN+rVV10 converged them, and any other method is a single point on those. This sort of step hasn't been checked against measurements. Where 17 of our saddles' energies from the gas were set against experiments, mostly for small molecules on silicon and metals, r²SCAN+rVV10 was off by 0.38 eV on average (70% of their mean size), and too low in 16. On the same structures the error was 0.30 eV (55%) in rev-vdW-DF2, 0.28 eV (51%) in RPBE. RPBE has no dispersion term, so can put a state that dispersion binds, as it does a large adsorbed molecule, far too high. The methods' agreement is therefore also counted without it. A value “on a cluster” is a hybrid's on the slab, corrected to the named method on a cluster that is cut from it, and so isn't independent of that hybrid's."], "members": [{"member": "bridging neighbouring atoms of two dimers in one row (Ge and Ge)", "note": "Its own record lists a doubt.", "r²SCAN+rVV10": 0.05, "CCSD(T) on a cluster": -0.05, "HSE06-D3(BJ)": 0.07, "rev-vdW-DF2": -0.18, "RPBE": -0.19, "ωB97M-V on a cluster": 0.15}, {"member": "bridging the two atoms of one dimer (Ge and Ge)", "note": "Its own record lists a doubt.", "r²SCAN+rVV10": 0.19, "HSE06-D3(BJ)": 0.18, "rev-vdW-DF2": -0.14, "RPBE": -0.18}], "agreement": {"margin": 0.03, "all methods but CCSD(T) on a cluster and RPBE and ωB97M-V on a cluster": {"on_each_member's_sign": {"agree": 0, "disagree": 2}, "on_each_pair's_order": {"agree": 1, "disagree": 0}}, "all methods": {"on_each_member's_sign": {"agree": 0, "disagree": 2}, "on_each_pair's_order": {"agree": 0, "disagree": 0, "too_close_to_tell": 1}}, "HSE06-D3(BJ) against r²SCAN+rVV10": {"on_each_member's_sign": {"agree": 2, "disagree": 0}, "on_each_pair's_order": {"agree": 1, "disagree": 0}, "mean_difference": 0.005, "mean_absolute_difference_as_percent_of_the_mean_size": 12.5, "mean_absolute_difference_in_changes_between_members_as_percent_of_their_mean_size": 21.4}, "rev-vdW-DF2 against r²SCAN+rVV10": {"on_each_member's_sign": {"agree": 0, "disagree": 2}, "on_each_pair's_order": {"agree": 1, "disagree": 0}, "mean_difference": -0.28, "mean_absolute_difference_as_percent_of_the_mean_size": 233.3, "mean_absolute_difference_in_changes_between_members_as_percent_of_their_mean_size": 71.4}, "RPBE against r²SCAN+rVV10": {"on_each_member's_sign": {"agree": 0, "disagree": 2}, "on_each_pair's_order": {"agree": 0, "disagree": 0, "too_close_to_tell": 1}, "mean_difference": -0.305, "mean_absolute_difference_as_percent_of_the_mean_size": 254.2, "mean_absolute_difference_in_changes_between_members_as_percent_of_their_mean_size": 92.9}}}]}